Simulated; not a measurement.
{"formula": "Bi2AlS4I", "space_group": "C2/m", "property": "relaxed structure and formation energy", "method": {"name": "r²SCAN+rVV10", "program": "dft", "known_error": "On layered crystals in our tests, it missed measured formation enthalpies by 0.08 eV per atom and volumes by 1.9% on average. Its competing phases and elements may have used any of our builds. Put on one zero, their energies agreed within 0.13 meV per atom in nine of ten, but about one magnetic run in fifty ended in another state."}, "notes": ["A learned potential took the relaxation's first steps, and DFT finished it. No distortion of lower symmetry was looked for, except any that an order of spins or orbitals brings, so the crystal may be unstable against one.", "The values with spin–orbit coupling rest on a further run, with no atom moved. All the others leave it out. In our tests on four compounds of Pb, formation energies lay 0.12 eV per atom below measured enthalpies on average without the coupling, and 0.03 below with it.", "The hull is built from a list of measured and predicted phases of these elements, in the same method. Most of those were relaxed by a learned potential and then loosely by DFT, which in a few left the potential's cell as it was.", "Without spin–orbit coupling, which lowers free atoms of Tl, Pb, Bi and Po, the cohesive energy is too high.", "A label such as S1 counts that element's sites, in the structure's order.", "Our list of phases has no other structure of this formula, so none was compared.", "Without spin–orbit coupling, the gap in r²SCAN+rVV10 of a compound of Pb, Bi or Po can be far wider than the real one, as it is in PbTe and Bi₂Te₃.", "With spin–orbit coupling a gap in r²SCAN+rVV10 is usually too narrow, so it needn't be nearer the real one than the gap without."], "structure": {"cell": {"a": 12.049, "b": 3.821, "c": 9.902, "beta": 116.26}, "sites": [["Bi", "4i", 0.2098, 0, 0.7747], ["Al", "2a", 0, 0, 0], ["S", "4i", 0.1489, 0, 0.2555], ["S", "4i", 0.3904, 0, 0.056], ["I", "2d", 0, 0.5, 0.5]], "relaxed_in": "r²SCAN+rVV10", "before_relaxation": {"source": "a calculated one, made by putting other elements into a structure from the Materials Project or the Crystallography Open Database and relaxing it with the learned potential PET-OMat", "space_group": "C2/m", "cell": {"a": 12.192, "b": 3.863, "c": 10.398, "beta": 118.06}, "sites": [["Bi", "4i", 0.2033, 0, 0.7824], ["Al", "2a", 0, 0, 0], ["S", "4i", 0.1552, 0, 0.2448], ["S", "4i", 0.3929, 0, 0.0573], ["I", "2d", 0, 0.5, 0.5]]}}, "values": {"formation_energy_eV_per_atom": -0.686, "energy_above_hull_meV_per_atom": 38, "cohesive_energy_eV_per_atom": 3.51, "band_gap_eV": 1.86, "gap_is_direct": false, "least_direct_gap_eV": 1.9, "density_g_per_cm3": 5.69, "volume_Å3_per_atom": 25.55, "magnetic_order": "none", "formation_energy_with_spin_orbit_eV_per_atom": -0.61, "band_gap_with_spin_orbit_eV": 1.21, "least_direct_gap_with_spin_orbit_eV": 1.21, "dimensions_of_bonding": 2, "is_polar": false, "nearest_neighbours_Å": {"Al–S": 2.37, "Bi–S": 2.66, "Bi–I": 3.37}, "neighbours": {"Bi": "5 S (2 at 2.66, 1 at 2.67 and 2 at 3.12 Å) and 2 I at 3.37 Å", "Al": "6 S (2 at 2.37 and 4 at 2.52 Å) [AlS₆ octahedron, angles 81 to 99°]", "S1": "1 Al at 2.37 Å and 2 Bi at 2.66 Å", "S2": "2 Al at 2.52 Å and 3 Bi (1 at 2.67 and 2 at 3.12 Å)", "I": "4 Bi at 3.37 Å"}, "shortest_distances_of_other_pairs_Å": {"Bi–Al": 3.73, "Bi–Bi": 3.82, "Al–Al": 3.82}, "lowest_mixture_of_other_formulas": [{"formula": "BiSI", "space_group": "Pnma", "share_of_atoms": 0.375, "formation_energy_eV_per_atom": -0.501, "structure_is_from": "the Materials Project"}, {"formula": "Al2S3", "space_group": "I4_1/amd", "share_of_atoms": 0.312, "formation_energy_eV_per_atom": -1.26, "structure_is_from": "the Materials Project"}, {"formula": "Bi2S3", "space_group": "Pnma", "share_of_atoms": 0.312, "formation_energy_eV_per_atom": -0.454, "structure_is_from": "the Materials Project"}], "energy_above_that_mixture_meV_per_atom": 38}, "notes_on_the_results": {"notes": ["Through its 5 S and 2 I, Bi shares faces with 2 Bi, edges with 3 Bi and 3 Al, and corners with 2 Bi and 2 Al. Through its 6 S, Al shares edges with 6 Bi and 2 Al, and corners with 4 Bi.", "The strongest bonds, judged by their lengths, form layers, and the shortest contact between those is Bi–S at 3.12 Å.", "The formation energy is relative to rhombohedral Bi, fcc Al, orthorhombic S₈ and solid I₂.", "No moments survive from a start with parallel spins.", "The band gap is indirect, from the zone-boundary point k = (1, 0, −0.5) to a point near k = (0.09, 0.4, 0.25). The least direct gap lies at the zone-boundary point k = (1, 0, 0). Here k is in the reciprocal axes of the conventional cell."]}, "run_times": {"relaxation_and_ground_state": ["r²SCAN+rVV10 single point, 2 runs (8 atoms): 7 s (48 k-points, spin-polarised) and 8 s (30 k-points) on 4 vCPUs.", "r²SCAN+rVV10 relaxation (8 atoms, 48 k-points, 8 steps): 9 s on 4 vCPUs (AMD EPYC).", "r²SCAN+rVV10 relaxation (8 atoms, 200 k-points, 6 steps): 10 s on 16 vCPUs (AMD EPYC).", "r²SCAN+rVV10 single point with band energies (8 atoms, 48 k-points, bands at 106 k-points): 9 s on 16 vCPUs (AMD EPYC).", "r²SCAN+rVV10 single point with band energies, 4 runs (8 atoms, 48 k-points): from 8 s to 15 s (both of those: bands at 15 k-points) on 4 vCPUs (Intel Xeon), summing to 50 s.", "r²SCAN+rVV10+SOC single point with band energies, 2 runs (8 atoms, 30 k-points): 12 s (with a search for the band edges over many further k-points) and 14 s (bands at 12 k-points) on 16 vCPUs (Intel Xeon).", "Together these used 17 vCPU-minutes."]}}